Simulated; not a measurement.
{"material": "GaN with Ca on 16.7% of the cation sites and Zr on 16.7% of the cation sites, stress-free", "series": ["GaN with 8 X on cation sites and 8 Zr on cation sites, in a cell of 48 formula units, stress-free: the element X changes", "GaN with 8 Ca on cation sites and 8 X on cation sites, in a cell of 48 formula units, stress-free: the element X changes", "GaN with n Ca on cation sites and n Zr on cation sites, in a cell of 48 formula units, stress-free: the number n changes"], "method": "Plane-wave PAW DFT in our DFT code, with static nuclei, in a neutral periodic cell of 48 formula units, Ga32Ca8Zr8N48. Structures were searched with the learned potential PET-MAD, which also proposed the steps, and relaxed on r²SCAN+rVV10's forces at the k-point (¼, ¼, ¼). Values in r²SCAN, PBEsol and LDA are each relaxed again in that functional, on its own lattice, and HSE06's are single points on the r²SCAN+rVV10 structures. Energies, gaps and charges are taken on four k-points that include Γ, after a search for lower electronic states, which also tries spin in the main method, and in the others if the gap is narrow. A gap is between the last filled and the first empty level there, a defect's included. The smooth cutoff is centred at 570 eV, or 510 eV in HSE06. The cell's size and c/a are free, and it keeps its hexagonal shape. The cations are in one fixed quasi-random arrangement. Coordinations are Hoppe's effective ones, with their weighted bond lengths. The dopants' and vacancies' sites aren't searched again in the reversed state, so it can differ in energy. Uniform reversal is a climbing elastic band on which the columns of atoms along c are held in step. The atoms are otherwise free. A barrier is its top over the starting state. That top wasn't tested for a second unstable direction, so a lower way may lie beside it. The polarisation is half the charge that a reversal moves along c, by Berry phases. Those phases, and the images' and the reversed state's energies, are at (¼, ¼, ¼). The steepest slope is the field along c at which the band's own path would run downhill throughout. Nothing is relaxed in a field, so it only estimates the intrinsic coercive field. Real films switch by nuclei and moving walls, at lower fields. The free path holds no atoms, and its barrier depends on the cell's size. It was searched with PET-MAD, on which its way between the saddles rests. The other methods have only the saddle that is highest in the main one.", "known_errors": ["The checks against measurements give mean differences, for r²SCAN+rVV10 unless another method is named. Our marks were set beforehand. A value's is in brackets, and changes between compositions or stresses have to be within 50% of their size, with 80% going the right way.", "The polarisation, against the remanent one of AlScN, AlBN, AlYN, AlGdN, GaScN and ZnMgO films: 7% off on 15 values (mark 10%); the changes are 37% off; 6 of 6 go the right way. This met our marks.", "The steepest slope of a uniform reversal's energy against its polarisation, in stress-free cells, against alloy films' coercive fields: 4.0 times as large on 9 values (mark 50%). This missed our marks. In clamped AlScN it's 6 times. Films switch by nuclei and moving walls.", "That slope's relative changes, against those of coercive fields: the changes are 39% off; 12 of 14 go the right way. This met our marks.", "Barriers have no measured values. Other dopants weren't checked, nor the effects of vacancies.", "VASP's r²SCAN+rVV10 differs by 1% on 6 barriers (of 228 meV per formula unit on average).", "In undoped crystals, on 24 barriers (of 409 meV per formula unit on average), the differences from the RPA are 3% for r²SCAN+rVV10, 4% for r²SCAN, 8% for PBEsol, 4% for LDA and 2% for HSE06.", "The free path is searched twice, the second time harder, and the lower sound one is kept. ", "Our DFT code warns that the Berry phases' mesh is coarse, but 2×2×4 k-points changed 7 polarisations by 0.2% at most.", "Another quasi-random arrangement of the dopants changed 12 uniform barriers by 4% on average, and 19 meV per formula unit at most."], "starting_state": {"r²SCAN+rVV10": {"a_A": 3.356, "c_A": 5.291, "c_over_a": 1.577, "mean_u": 0.3861, "least_and_most_buckling_of_a_column_A": [0.31, 0.75], "volume_per_cation_site_A3": 25.8, "by_element": {"Ga": {"coordination": 3.9, "bond_A": 1.963, "bader_charge_e": 1.63}, "Ca": {"coordination": 4.0, "bond_A": 2.289, "bader_charge_e": 1.45}, "Zr": {"coordination": 4.0, "bond_A": 2.069, "bader_charge_e": 2.27}, "N": {"coordination": 3.6, "bond_A": 1.998, "bader_charge_e": -1.71}}}, "gap_eV": {"r²SCAN+rVV10": 1.7, "HSE06": 2.49}}, "uniform_reversal": {"by the layered hexagonal structure": {"motion": "Each buckled layer flattens, and buckles the other way.", "barrier_meV_per_formula_unit": {"r²SCAN+rVV10": 235.6, "r²SCAN": 245.9, "PBEsol": 213.1, "LDA": 213.8, "HSE06": 244.5}, "polarisation_uC_per_cm2": {"r²SCAN+rVV10": 113.0, "r²SCAN": 112.9, "PBEsol": 113.2, "LDA": 114.7}, "steepest_slope_as_a_field_there_and_back_MV_per_cm": {"r²SCAN+rVV10": [21.8, 22.2], "r²SCAN": [22.2, 22.7], "PBEsol": [19.8, 20.1], "LDA": [20.0, 20.5]}, "reversed_state's_energy_meV_per_formula_unit": {"r²SCAN+rVV10": -3.9, "r²SCAN": -2.5, "PBEsol": -2.6, "LDA": -4.2}, "r²SCAN+rVV10": {"anions'_mean_travel_against_the_cations_A": 1.198, "effective_charge_of_an_anion_over_that_travel_e": -3.04, "images": {"charge_switched_uC_per_cm2": [0.0, 5.4, 13.8, 26.8, 47.3, 76.5, 111.2, 146.4, 176.7, 197.9, 211.2, 219.9, 226.0], "energy_meV_per_formula_unit": [0.0, 8.7, 35.8, 81.3, 143.2, 207.0, 235.4, 207.2, 143.8, 81.7, 34.7, 5.7, -3.9], "largest_force_left_eV_per_A": 0.03}}, "top": {"r²SCAN+rVV10": {"a_A": 3.499, "c_A": 4.693, "c_over_a": 1.341, "mean_u": 0.4986, "least_and_most_buckling_of_a_column_A": [-0.02, 0.03], "volume_per_cation_site_A3": 24.88, "by_element": {"Ga": {"coordination": 3.7, "bond_A": 1.988, "bader_charge_e": 1.64}, "Ca": {"coordination": 4.8, "bond_A": 2.294, "bader_charge_e": 1.43}, "Zr": {"coordination": 4.4, "bond_A": 2.117, "bader_charge_e": 2.31}, "N": {"coordination": 3.7, "bond_A": 2.037, "bader_charge_e": -1.72}}}, "gap_eV": {"r²SCAN+rVV10": 1.54, "HSE06": 2.25}}}}, "lowest_free_path_found": {"search": "PET-MAD relaxed 10 paths, towards 1 reversed state. The one that was kept, by its r²SCAN+rVV10 top, began as the route by the layered hexagonal structure, taken by single columns. It has 19 high summits in PET-MAD, of which r²SCAN+rVV10 refined 2.", "barrier_meV_per_formula_unit": {"r²SCAN+rVV10": 65.5, "r²SCAN": 61.0, "PBEsol": 62.9, "LDA": 67.6, "HSE06": 58.9}, "r²SCAN+rVV10": {"barrier_eV_per_cell": 3.14, "barrier_over_the_lowest_uniform_one": 0.28, "columns_at_the_top": {"under a fifth of the way": 10, "on their way": 3, "over four fifths of the way": 11}}, "top": {"r²SCAN+rVV10": {"a_A": 3.36, "c_A": 5.376, "c_over_a": 1.6, "mean_u": 0.5084, "least_and_most_buckling_of_a_column_A": [-0.75, 0.8], "volume_per_cation_site_A3": 26.27, "by_element": {"Ga": {"coordination": 3.9, "bond_A": 1.955, "bader_charge_e": 1.63}, "Ca": {"coordination": 3.9, "bond_A": 2.317, "bader_charge_e": 1.47}, "Zr": {"coordination": 4.0, "bond_A": 2.076, "bader_charge_e": 2.29}, "N": {"coordination": 3.5, "bond_A": 1.99, "bader_charge_e": -1.71}}}, "gap_eV": {"r²SCAN+rVV10": 1.99, "HSE06": 2.77}}}, "changes": {"from": "GaN, stress-free", "the barrier to uniform reversal by the layered hexagonal structure, in meV per formula unit": {"r²SCAN+rVV10": -254.6, "r²SCAN": -249.5, "PBEsol": -255.0, "LDA": -273.2, "HSE06": -245.2, "methods_agree_on_the_sign": "yes"}, "the barrier on the lowest free path found, in meV per formula unit": {"r²SCAN+rVV10": -60.7, "r²SCAN": -59.0, "PBEsol": -55.6, "LDA": -59.0, "HSE06": -57.5, "methods_agree_on_the_sign": "yes"}, "the polarisation that reverses by the layered hexagonal structure, in μC/cm²": {"r²SCAN+rVV10": -21.2, "r²SCAN": -20.6, "PBEsol": -20.5, "LDA": -21.9, "methods_agree_on_the_sign": "yes"}}, "r²SCAN+rVV10_structure_at_the_top_by_the_layered_hexagonal_structure": {"cell_A": [[10.497, 0.0, 0.0], [0.0, 12.121, 0.0], [0.0, 0.0, 9.385]], "fractional_positions": {"Ga": "0.0035 0.0189 0.9678; 0.1632 0.2522 0.9740; 0.9994 0.1586 0.2346; 0.9899 0.0025 0.4729; 0.1595 0.2507 0.4678; 0.9951 0.1722 0.7077; 0.1527 0.4168 0.7107; 0.9900 0.6749 0.2219; 0.1631 0.9278 0.2236; 0.9889 0.5012 0.4676; 0.9887 0.6685 0.7160; 0.1612 0.9218 0.7186; 0.3308 0.1636 0.2321; 0.5025 0.4066 0.2357; 0.5060 0.2465 0.4843; 0.3330 0.4981 0.9648; 0.5087 0.7351 0.9533; 0.5070 0.9153 0.2199; 0.5202 0.7495 0.4920; 0.5104 0.9106 0.7265; 0.8385 0.2470 0.9685; 0.6683 0.1619 0.2288; 0.6747 0.9943 0.4721; 0.8293 0.2421 0.4758; 0.6729 0.1620 0.7226; 0.8373 0.4117 0.7146; 0.6629 0.4935 0.9573; 0.8374 0.9255 0.2078; 0.6724 0.4987 0.4902; 0.8287 0.7584 0.4763; 0.6871 0.6662 0.7256; 0.8406 0.9273 0.7330", "Ca": "0.1647 0.4104 0.2217; 0.3385 0.9967 0.9731; 0.3436 0.9966 0.4719; 0.3214 0.1634 0.7139; 0.5073 0.4172 0.7190; 0.3382 0.6765 0.7215; 0.6652 0.0046 0.9720; 0.8268 0.7629 0.9623", "Zr": "0.9967 0.4985 0.9653; 0.1602 0.7584 0.9675; 0.1528 0.7540 0.4728; 0.5010 0.2545 0.9730; 0.3430 0.6678 0.2199; 0.3299 0.4941 0.4804; 0.8248 0.4075 0.2284; 0.6705 0.6629 0.2228", "N": "0.9976 0.0010 0.2265; 0.1604 0.2280 0.2357; 0.9922 0.1650 0.4739; 0.1474 0.4218 0.4675; 0.0061 0.0098 0.7133; 0.1398 0.2634 0.7050; 0.0020 0.1784 0.9677; 0.1711 0.4178 0.9670; 0.9768 0.5156 0.2089; 0.1592 0.7510 0.2203; 0.9836 0.6615 0.4661; 0.1425 0.9161 0.4600; 0.9927 0.5040 0.7233; 0.1413 0.7583 0.7175; 0.0049 0.6634 0.9702; 0.1440 0.9210 0.9806; 0.3367 0.9962 0.2220; 0.5021 0.2464 0.2208; 0.3351 0.1910 0.4620; 0.5128 0.4128 0.4715; 0.3349 0.9672 0.7188; 0.5184 0.2361 0.7356; 0.3231 0.1854 0.9824; 0.4961 0.4254 0.9770; 0.3543 0.5016 0.2349; 0.5085 0.7525 0.2286; 0.3381 0.6728 0.4651; 0.5272 0.9020 0.4660; 0.3114 0.4931 0.7036; 0.5342 0.7486 0.7174; 0.3366 0.6608 0.9797; 0.5078 0.8845 0.9787; 0.6715 0.9991 0.2336; 0.8376 0.2378 0.2309; 0.6664 0.1641 0.4615; 0.8329 0.4129 0.4687; 0.6716 0.0020 0.7096; 0.8305 0.2507 0.7134; 0.6787 0.1860 0.9886; 0.8244 0.4101 0.9750; 0.6578 0.4888 0.2274; 0.8363 0.7623 0.2275; 0.6749 0.6593 0.4627; 0.8366 0.9173 0.4809; 0.6941 0.5088 0.7191; 0.8370 0.7553 0.7097; 0.6577 0.6471 0.9820; 0.8558 0.9388 0.9585"}}, "run_times": ["one route's r²SCAN+rVV10 relaxations and elastic bands in our DFT code, with starts and steps from PET-MAD (96 atoms): 918 s on 8 vCPUs (AMD EPYC).", "a search for paths with PET-MAD, and its r²SCAN+rVV10 saddles in our DFT code, 2 runs (96 atoms): 2,612 to 4,944 s each on 16 vCPUs (AMD EPYC, Intel Xeon).", "r²SCAN+rVV10 single points in our DFT code, with a search for lower electronic states and Bader charges (96 atoms): 831 s on 16 vCPUs (AMD EPYC).", "the phases, bands and saddle relaxed again in r²SCAN, in our DFT code, with steps from PET-MAD (96 atoms): 747 s on 8 vCPUs (AMD EPYC).", "r²SCAN single points in our DFT code, with a search for lower electronic states (96 atoms): 279 s on 16 vCPUs (AMD EPYC).", "the phases, bands and saddle relaxed again in PBEsol, in our DFT code, with steps from PET-MAD (96 atoms): 650 s on 8 vCPUs (AMD EPYC).", "PBEsol single points in our DFT code, with a search for lower electronic states (96 atoms): 142 s on 16 vCPUs (Intel Xeon).", "the phases, bands and saddle relaxed again in LDA, in our DFT code, with steps from PET-MAD (96 atoms): 814 s on 8 vCPUs (AMD EPYC).", "LDA single points in our DFT code, with a search for lower electronic states (96 atoms): 70 s on 16 vCPUs (AMD EPYC).", "HSE06 single points in our DFT code, with a search for lower electronic states (96 atoms): 49 s on one H200.", "r²SCAN+rVV10 single points in our DFT code, with a search for lower electronic states and Berry phases (96 atoms): 287 s on 16 vCPUs (AMD EPYC).", "r²SCAN single points in our DFT code, with a search for lower electronic states and Berry phases (96 atoms): 290 s on 16 vCPUs (AMD EPYC).", "PBEsol single points in our DFT code, with a search for lower electronic states and Berry phases (96 atoms): 103 s on 16 vCPUs (AMD EPYC).", "LDA single points in our DFT code, with a search for lower electronic states and Berry phases (96 atoms): 117 s on 16 vCPUs (AMD EPYC)."]}